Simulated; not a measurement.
{"fragment": "BH2I", "formula": "BH2I", "face": "Mo(110)", "about": "Part of a network of reactions for the thermal atomic layer deposition of Mo on itself. The slab was cut from the crystal at rev-vdW-DF2's lattice (a = 3.149 Å), and is 6.7 Å thick, with its lowest 50% of atoms held. In rev-vdW-DF2's tests of this slab with Cl, CO and an adatom, a finer k-mesh than the energies' moved an energy of adsorption by up to 0.03 eV (1.5%), a wider cell (where the site was the same) by 0.02 eV (0.8%), and more held layers by 0.02 eV (0.9%), where the percentages are of those energies' mean size. ", "method": "Plane-wave PAW DFT. rev-vdW-DF2 made the structures and vibrations, from starts that learned potentials proposed, and r²SCAN+rVV10, optB88-vdW and RPBE are single points on those structures. optB88-vdW is close kin to rev-vdW-DF2, so their agreement shows little, and RPBE has no dispersion, so it binds large fragments too weakly. A star marks what is adsorbed. Each fragment is alone in its cell on a clean face, where a film that grows is crowded and rough. Energies are electronic, with no zero-point energy unless they say so. The slab is Mo64, with its lowest 32 atoms held, in a cell of 1.12 nm² by 22.5 Å, with a dipole correction. Its k-mesh is 2×2 shifted for structures and 3×3 for energies, which are extrapolated from a Gaussian smearing of 0.2 eV. Each energy had a search for lower electronic states. rev-vdW-DF2's also tested for a magnet, and the other methods have spin only where it found one. Free molecules and solids were relaxed in rev-vdW-DF2 too, in cells and meshes of their own, and each method has one cutoff for them and the slab. Atoms count as bonded within 1.22 times the sum of their covalent radii plus 0.1 Å, and hollows of different stacking aren't told apart. Wavenumbers are with the slab held still, so by the reduced mass the stretch of a bond to one of its atoms is too low, by up to about half where that atom is much the lighter.", "search": "The learned potential PET-MAD relaxed 40 starts, which were made by docking it at random sites. Another learned potential relaxed 96 more starts. DFT relaxed 3 of the proposed structures.", "known_errors": ["Against 9 binding energies of H, O and small molecules on Ru, Rh and Ir, derived from measurements, the mean absolute error was 0.33 eV (29% of the mean size) in rev-vdW-DF2, 0.49 (43%) in r²SCAN+rVV10, 0.33 (29%) in optB88-vdW and 0.29 (25%) in RPBE. In rev-vdW-DF2, all of them were too strong. RPBE's error is mostly that of NH₃ and two alkanes, which it binds too weakly or not at all. In rev-vdW-DF2, 7 differences between them of over 0.2 eV (0.61 on average) were 25% off, and 100% had the right sign. So rev-vdW-DF2 missed our pass mark (0.2 eV and 25%, with differences under 50% off and 85% right in sign). Trends between faces are barely tested. No measured case had a halogen, a precursor or a large ligand, or was on Mo or a compound.", "A random 75 early fragments were searched again, about three times as hard and from another seed. In rev-vdW-DF2 that found a state over 0.1 eV lower (3% of a mean formation energy) in 6 of them, by at most 0.8 eV. The larger ones among them had had about 50 to 65 starts on PET-MAD, where later ones have 112."], "first_starts_that_became_something_else_on_PET-MAD": {"BH2* + I*": 40}, "outcome": "No minimum was found in which it stays whole. In rev-vdW-DF2 the lowest of its starts relaxed to BH2* + I*.", "run_times": ["a search for a fragment's poses with the learned potential PET-MAD (68 atoms): 213 s on 16 vCPUs (Intel Xeon).", "relaxations with a learned potential, and not DFT (68 atoms): 13 s on one shared H100.", "rev-vdW-DF2 relaxation of a slab, 4 runs (64 to 68 atoms): 29 to 392 s each on 16 vCPUs (AMD EPYC, Intel Xeon).", "rev-vdW-DF2 single point on a slab, with a search for lower electronic states, 2 runs (64 atoms): 19 to 242 s each on 16 vCPUs (AMD EPYC).", "r²SCAN+rVV10 single point on a slab, with a search for lower electronic states (64 atoms): 123 s on 16 vCPUs (AMD EPYC).", "optB88-vdW single point on a slab, with a search for lower electronic states (64 atoms): 37 s on 16 vCPUs (AMD EPYC).", "RPBE single point on a slab, with a search for lower electronic states (64 atoms): 32 s on 16 vCPUs (AMD EPYC)."]}